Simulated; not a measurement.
{"formula": "Ti6CoNi5", "space_group": "C2/m", "property": "relaxed structure and formation energy", "method": {"name": "r²SCAN", "program": "dft", "known_error": "On magnetic metals in our tests, it missed measured formation enthalpies by 0.08 eV per atom and volumes by 2% on average. Its competing phases and elements may have used any of our builds. Put on one zero, their energies agreed within 0.13 meV per atom in nine of ten, but about one magnetic run in fifty ended in another state."}, "notes": ["A learned potential took the relaxation's first steps, and DFT finished it. No distortion of lower symmetry was looked for, except any that an order of spins or orbitals brings, so the crystal may be unstable against one.", "The hull is built from a list of measured and predicted phases of these elements, in the same method. Most of those were relaxed by a learned potential and then loosely by DFT, which in a few left the potential's cell as it was.", "In our tests the cohesive energies of 22 transition metals missed by 0.4 eV per atom on average, and a compound carries its elements' errors in proportion.", "The states at the Fermi level are averaged over about 0.1 eV.", "A label such as Ti1 counts that element's sites, in the structure's order.", "The formation energy is relative to ω-Ti (lower in r²SCAN than its usual form), ferromagnetic fcc Co (lower in r²SCAN than its usual form) and ferromagnetic fcc Ni.", "Our list of phases has no other structure of this formula, so none was compared.", "r²SCAN puts the magnetic metals Cr, Fe and Co too low in energy beside many of their compounds, so one that has been made can seem unstable, most of all where that element is among its competing phases. In our tests, the formation energies of CoSb, Co₂P, Zr₂Co, HfCo₂, FeGe, FeSi and Cr₃Si lay about 0.1 to 0.2 eV per atom above measured ones, but those of Pt's alloys with Cr or Fe (CrPt₃, FePt, FePt₃ and Fe₃Pt) lay about as far below.", "r²SCAN can give a metal moments that are too large, or that the real one lacks, and can choose the wrong order."], "caution": "Some of these results are doubtful; see the notes after them.", "structure": {"cell": {"a": 13.745, "b": 4.147, "c": 6.368, "beta": 117.89}, "sites": [["Ti", "4i", 0.1601, 0, 0.9117], ["Ti", "4i", 0.178, 0, 0.4286], ["Ti", "4i", 0.4816, 0, 0.734], ["Co", "2a", 0, 0, 0], ["Ni", "2c", 0, 0, 0.5], ["Ni", "4i", 0.3356, 0, 0.8755], ["Ni", "4i", 0.337, 0, 0.2973]], "relaxed_in": "r²SCAN", "before_relaxation": {"source": "a calculated one from the Alexandria database", "space_group": "C2/m", "cell": {"a": 13.772, "b": 4.162, "c": 6.378, "beta": 117.46}, "sites": [["Ti", "4i", 0.1594, 0, 0.9131], ["Ti", "4i", 0.176, 0, 0.426], ["Ti", "4i", 0.4835, 0, 0.7374], ["Co", "2a", 0, 0, 0], ["Ni", "2c", 0, 0, 0.5], ["Ni", "4i", 0.3353, 0, 0.8696], ["Ni", "4i", 0.3365, 0, 0.3009]]}}, "values": {"formation_energy_eV_per_atom": -0.358, "energy_above_hull_meV_per_atom": 43, "cohesive_energy_eV_per_atom": 5.03, "band_gap_eV": 0.0, "states_at_fermi_level_per_eV_per_atom": 0.75, "unenhanced_sommerfeld_coefficient_mJ_per_K2_per_mol_of_atoms": 1.77, "density_g_per_cm3": 6.62, "volume_Å3_per_atom": 13.37, "magnetic_order": "ferrimagnetic", "kind_of_order_is_decided_in_this_method": false, "net_moment_μB_per_formula_unit": 1.91, "dimensions_of_bonding": 3, "is_polar": false, "nearest_neighbours_Å": {"Ti–Ni": 2.46, "Ti–Co": 2.51}, "neighbours": {"Ti1": "7 Ni at 2.46 to 2.53 Å, 1 Co at 2.51 Å and 6 Ti at 3.00 to 3.20 Å", "Ti2": "7 Ni at 2.65 to 2.78 Å, 1 Co at 2.68 Å and 6 Ti (4 at 2.71 to 2.84 and 2 at 3.18 to 3.20 Å)", "Ti3": "6 Ni at 2.55 to 2.63 Å, 2 Co at 2.61 Å and 6 Ti at 2.84 to 3.25 Å", "Co": "8 Ti (2 at 2.51, 4 at 2.61 and 2 at 2.68 Å) and 4 Ni at 2.89 Å", "Ni1": "8 Ti (2 at 2.51, 4 at 2.63 and 2 at 2.69 Å) and 4 Ni at 2.88 Å", "Ni2": "8 Ti at 2.46 to 2.78 Å, 3 Ni (1 at 2.68 and 2 at 2.95 Å) and 2 Co at 2.89 Å", "Ni3": "8 Ti at 2.47 to 2.78 Å and 5 Ni (1 at 2.68, 2 at 2.88 and 2 at 2.95 Å)"}, "lowest_mixture_of_other_formulas": [{"formula": "TiNi", "space_group": "Cmcm", "share_of_atoms": 0.833, "formation_energy_eV_per_atom": -0.4, "structure_is_from": "the Materials Project"}, {"formula": "TiCo", "space_group": "Pm-3m", "share_of_atoms": 0.167, "formation_energy_eV_per_atom": -0.408, "structure_is_from": "the Materials Project"}], "energy_above_that_mixture_meV_per_atom": 43}, "notes_on_the_results": {"notes": ["The relaxed crystal is itself among the listed phases, one from Alexandria.", "The magnetic order is undecided, since the lowest states are too close to rank with confidence."]}, "run_times": {"relaxation_and_ground_state": ["The learned potential PET-OMat, first guess at the structure, which DFT may not use (12 atoms): 10 s on 4 vCPUs (AMD EPYC).", "r²SCAN single point (12 atoms, 60 k-points, spin-polarised): 66 s on 4 vCPUs (AMD EPYC).", "r²SCAN single point (12 atoms, 288 k-points, spin-polarised, light settings): 46 s on 16 vCPUs (AMD EPYC).", "r²SCAN relaxation, 3 runs (spin-polarised): from 32 s (12 atoms, 243 k-points, 7 steps) to 68 s (24 atoms, 135 k-points, 5 steps) on 16 vCPUs (AMD EPYC), summing to 2.4 min.", "r²SCAN single point (12 atoms, 288 k-points, light settings): 23 s on 4 vCPUs (AMD EPYC).", "r²SCAN single point, 18 runs (spin-polarised): from 12 s (12 atoms, 288 k-points, light settings) to 92 s (24 atoms, 144 k-points, light settings) on 16 vCPUs (AMD EPYC), summing to 14 min.", "r²SCAN single point with band energies (12 atoms, 576 k-points, bands at 372 k-points, spin-polarised): 48 s on 16 vCPUs (AMD EPYC).", "Together these used 4.8 vCPU-hours."]}}